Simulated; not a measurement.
{"formula": "Na3PaPu3Se8", "space_group": "R-3m", "property": "Bader charges", "method": {"name": "r²SCAN+rVV10, with Bader's analysis of the density", "program": "our DFT code", "known_error": "In our tests on over 100 crystals, our DFT code's and VASP's mean charges of an element differed by 0.01 e in the median, and by about 0.3 e at most, in perchlorates, where our DFT code's match a calculation with all the electrons."}, "notes": ["Sites are numbered by element in the order of the structure's list, and are given only where an element's atoms differ by 0.05 e or more.", "A Bader charge is not an oxidation state: in a salt it's usually smaller, and in an alloy it also counts how the atoms share the space.", "Our own script averages the atoms' charges, and gives any maximum of the density on a bond between two like atoms of a non-metal or metalloid to those atoms.", "The values leave out spin–orbit coupling.", "The remaining notes are on the crystal's structure and ground state.", "Few compounds of Pa have been made, so a missing competing phase is likelier than usual.", "A partly filled 5f shell has several states in r²SCAN, and a calculation can end in one that is up to 0.1 eV per atom above the lowest, with another gap and another ranking of the magnetic orders.", "The ground state's moments on protactinium and plutonium are the spins alone, without the orbital moments that spin–orbit coupling brings. The real moments on protactinium and plutonium, and their order, may be quite different, or they may vanish.", "r²SCAN puts the filled 5f levels of protactinium and plutonium too high and the empty ones too low, so the real gap may be much wider than r²SCAN's.", "r²SCAN+rVV10 can choose the wrong magnetic order, or give one to a crystal that really has none."], "caution": "The crystal's structure or ground state is in some doubt; see the notes after the results.", "values": {"mean_charges_e": {"Na": 0.86, "Pa": 2.1, "Pu": 1.73, "Se": -1.23}, "charges_of_unlike_sites_e": {"Se1": -1.29, "Se2": -1.21}, "mean_basin_volumes_Å3": {"Na": 9.7, "Pa": 21.0, "Pu": 21.7, "Se": 37.9}}, "structure": {"cell": {"a": 8.452, "c": 20.395}, "sites": [["Na", "9d", 0.5, 0, 0.5], ["Pa", "3a", 0, 0, 0], ["Pu", "9e", 0.5, 0, 0], ["Se", "6c", 0, 0, 0.2548], ["Se", "18h", 0.1626, 0.8374, 0.0775]], "relaxed_in": "r²SCAN+rVV10", "starting_structure": "a calculated one from the Alexandria database"}, "ground_state": {"method": "r²SCAN+rVV10", "program": "our DFT code", "energy_above_hull_meV_per_atom": 18, "magnetic_order": "ferromagnetic", "kind_of_order_is_decided_in_this_method": false}, "notes_on_the_results": {"notes": ["The remaining notes are on the crystal's structure and ground state.", "The magnetic order is undecided, since the lowest states are too close to rank with confidence."]}, "run_times": {"this_property": ["Our DFT code, r²SCAN+rVV10 single point with Bader charges (15 atoms, 98 k-points, spin-polarised): 86 s on 16 vCPUs (Intel Xeon)."]}}